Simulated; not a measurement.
{"formula": "Ag2MgCr2O8", "space_group": "Amm2", "property": "band gap under pressure", "method": {"name": "r²SCAN, from cells of slightly less and more volume with the shape and atoms relaxed, at 0 K", "program": "dft", "known_error": "In our tests of r²SCAN on nine mostly stiff crystals without moments, the gap's dE/d ln V was on average 1.0 eV from the measured one and its dE/dP 7 meV per GPa, though a soft crystal's error per GPa can be many times that."}, "notes": ["The remaining notes are on the crystal's structure and ground state.", "The gap in r²SCAN is typically 20 to 30% too narrow, by our tests."], "structure": {"cell": {"a": 6.392, "b": 6.246, "c": 8.988}, "sites": [["Ag", "4c", 0.2611, 0, 0], ["Mg", "2a", 0, 0, 0.3453], ["Cr", "2a", 0, 0, 0.6438], ["Cr", "2b", 0.5, 0, 0.362], ["O", "4c", 0.2042, 0, 0.7488], ["O", "4c", 0.2786, 0, 0.2579], ["O", "4d", 0, 0.2089, 0.5233], ["O", "4e", 0.5, 0.2099, 0.4674]], "relaxed_in": "r²SCAN", "starting_structure": "a calculated one from the Materials Project"}, "values": {"gap_slope_with_pressure_meV_per_GPa": -57.9, "gap_slope_with_log_volume_eV": 3.67, "least_direct_gap_slope_with_log_volume_eV": 2.34, "hydrostatic_bulk_modulus_GPa": 63.5}, "ground_state": {"method": "r²SCAN", "program": "dft", "energy_above_hull_meV_per_atom": 91, "band_gap_eV": 1.38, "magnetic_order": "none"}, "notes_on_the_results": {"notes": ["With 2% less and more volume (steps of 0.02 in ln V), and the shape and atoms relaxed, the pressure changes by +1.34 and −1.20 GPa, which is a bulk modulus of 63.5 GPa. Each 1% of volume changes a by 0.19%, b by 0.48% and c by 0.33%.", "The r²SCAN gap changes by −73 meV when squeezed and by +74 meV when stretched, so dE/d ln V is 3.67 eV and dE/dP is −57.9 meV per GPa.", "The least direct gap changes by −48 meV when squeezed and by +45 meV when stretched, so its dE/d ln V is 2.34 eV and its dE/dP is −36.8 meV per GPa."]}, "run_times": {"this_property": ["r²SCAN relaxation in a fixed cell, 6 runs (13 atoms, 216 k-points): from 12 s (2 steps) to 35 s (5 steps) on 16 vCPUs (Intel Xeon), summing to 2.4 min.", "r²SCAN single point with band energies, 3 runs (13 atoms, bands at 33 k-points): from 14 s to 15 s (both of those: 48 k-points) on 4 vCPUs (Intel Xeon), summing to 44 s.", "Together these used 41 vCPU-minutes."]}}